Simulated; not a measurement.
{"formula": "CaY3Rh4", "space_group": "P4/mmm", "property": "electric field gradients and quadrupole couplings", "method": {"name": "r²SCAN", "program": "dft", "known_error": "In our tests on 74 crystals, 83 quadrupole couplings of various elements lay typically 10% from the measured ones, and within 25% four times in five, though small ones can be far off."}, "notes": ["The gradients are for atoms at rest. Vzz is the tensor's principal value of largest size. A coupling is the size of eQVzz/h, for the isotope's tabulated quadrupole moment Q (Stone, IAEA, INDC(NDS)-0833, 2021). A site's number counts its element's sites in the structure's order."], "caution": "Some of these results are doubtful; see the notes after them.", "structure": {"cell": {"a": 4.816, "c": 6.825}, "sites": [["Ca", "1a", 0, 0, 0], ["Y", "1b", 0, 0, 0.5], ["Y", "1c", 0.5, 0.5, 0], ["Y", "1d", 0.5, 0.5, 0.5], ["Rh", "4i", 0, 0.5, 0.2567]], "relaxed_in": "r²SCAN", "starting_structure": "a calculated one from the Alexandria database"}, "values": {"sites": {"Ca": {"Vzz_1e21_V_per_m2": -0.14, "asymmetry": 0.0, "Vzz_axis": "along c", "isotope": "43Ca", "quadrupole_coupling_size_MHz": 0.138, "highest_NQR_line_MHz": 0.03}, "Y1": {"Vzz_1e21_V_per_m2": 0.85, "asymmetry": 0.0}, "Y2": {"Vzz_1e21_V_per_m2": -0.89, "asymmetry": 0.0}, "Y3": {"Vzz_1e21_V_per_m2": 0.28, "asymmetry": 0.0}, "Rh": {"Vzz_1e21_V_per_m2": 0.98, "asymmetry": 0.89}}}, "ground_state": {"method": "r²SCAN", "program": "dft", "energy_above_hull_meV_per_atom": 5, "magnetic_order": "none"}, "notes_on_the_results": {"notes": ["At Ca, a coarser mesh of k-points changes the gradient by 8%.", "At Y1, Y2, Y3 and Rh, a coarser mesh of k-points may change the gradient by up to a quarter, or by 0.04 × 10²¹ V/m² where it is small.", "Where the asymmetry is near 1, Vzz's sign and axis say little."]}, "run_times": {"this_property": ["r²SCAN single point with electric field gradients (8 atoms, 2,592 k-points): 15 s on 16 vCPUs (AMD EPYC).", "r²SCAN single point with electric field gradients (8 atoms, 1,210 k-points): 24 s on 4 vCPUs (AMD EPYC).", "Together these used 5.6 vCPU-minutes."]}}